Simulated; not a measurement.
{"formula": "Y3AgGa12", "space_group": "P4/mmm", "property": "plasma frequency and Fermi velocity", "method": {"name": "r²SCAN", "program": "The DFT code and BoltzTraP2 26.3.1", "known_error": "In our tests on 28 metals, its plasma frequencies missed the measured ones by 13% in the median and were mostly too high, most of all in the magnets Fe and FeSn, at 1.7 and 2.6 times the measured."}, "notes": ["BoltzTraP2 interpolated the bands from 3168 irreducible k-points. The sums over the Fermi surface are at 300 K, without spin–orbit coupling. The plasma frequency is Drude's, unscreened. All electrons are taken to have one mean free path λ, which isn't calculated. Correlations that make electrons heavier are left out."], "values": {"plasma_frequency_eV": 5.17, "rms_fermi_velocity_1e5_m_per_s": 7.82, "resistivity_times_mean_free_path_1e-16_ohm_m2": 15.4, "lowest_plasma_frequency_eV": 3.8, "highest_plasma_frequency_eV": 5.73, "resistivity_times_mean_free_path_along_best_axis_1e-16_ohm_m2": 12.9, "resistivity_times_mean_free_path_along_worst_axis_1e-16_ohm_m2": 24.7}, "structure": {"cell": {"a": 4.194, "c": 17.123}, "sites": [["Y", "1a", 0, 0, 0], ["Y", "2g", 0, 0, 0.2576], ["Ag", "1b", 0, 0, 0.5], ["Ga", "1c", 0.5, 0.5, 0], ["Ga", "1d", 0.5, 0.5, 0.5], ["Ga", "2h", 0.5, 0.5, 0.2367], ["Ga", "4i", 0, 0.5, 0.1275], ["Ga", "4i", 0, 0.5, 0.3881]], "relaxed_in": "r²SCAN", "starting_structure": "a calculated one from the Alexandria database"}, "ground_state": {"method": "r²SCAN", "program": "dft", "energy_above_hull_meV_per_atom": 85, "magnetic_order": "none"}, "notes_on_the_results": {"notes": ["The plasma frequency is 5.73 eV in the ab plane and 3.80 along c, with a root mean square of 5.17. On their own k-mesh, these sums have 0.31 states per eV and atom at the Fermi level.", "The resistivity times λ is 12.9 × 10⁻¹⁶ Ω m² in the ab plane and 24.7 along c, with a harmonic mean of 15.4."]}, "run_times": {"this_property": ["r²SCAN single point with band energies, 13 runs (16 atoms, 196 k-points): from 8 s (bands at 40 k-points) to 65 s (bands at 320 k-points) on 16 vCPUs, summing to 7.4 min.", "BoltzTraP2, band interpolation and Boltzmann transport, 5 runs (16 atoms): from 7 s (7 bands, 40 irreducible k-points) to 24 s (8 bands, 1,200 irreducible k-points) on 4 vCPUs (AMD EPYC), summing to 62 s.", "BoltzTraP2, band interpolation and Boltzmann transport (16 atoms, 8 bands, 3,168 irreducible k-points): 63 s on 32 vCPUs (AMD EPYC).", "Together these used 2.6 vCPU-hours."]}}